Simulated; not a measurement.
{"formula": "VCr5Ge2", "space_group": "P-4m2", "property": "orbital make-up of the electronic states", "method": {"name": "r²SCAN, with Löwdin's projections of the states", "program": "our DFT code", "known_error": "In our tests on 61 crystals, our DFT code and VASP agreed within 0.05 eV on a centre and 1 point on a share nine times in ten, but another choice of orbitals often changes a share by 10 to 60% of itself, and typically moves a centre by 0.1 eV, or by 0.3 for an early metal's d and 0.7 for a metal's p."}, "notes": ["Our DFT code projects the states on free atoms' orbitals, made orthogonal by Löwdin's method, and our own script averages over energy, so counts and shares are approximate.", "A shell's centre is the mean energy of the middle 80% of its filled states, over all its element's atoms, and its marks are the means around their 10% and 90% points. Its count includes its share of the bonds, so a formally empty shell has one too.", "Energies are from the Fermi level, and states are counted down to −17 eV. A shell may have gaps between its marks, so its centre is a mean and needn't be a level. Weight in a distant band can pull a mark far out, and the centre too.", "Densities of states are of both spins, and are converged to about 5%, except beside narrow peaks and in dips. Those at the Fermi level are averaged over about 0.1 eV, so beside a steep edge they take in its tail.", "The rest of the states lies in shells that aren't named, such as most elements' outer s, or in no orbital, as between the atoms. Most metals' empty p shells aren't projected on, so their neighbours' counts and shares take in part of that weight.", "The remaining notes are on the crystal's structure and ground state.", "r²SCAN puts the magnetic metals Cr, Fe and Co too low in energy beside many of their compounds, so one that has been made can seem unstable, most of all where that element is among its competing phases.", "r²SCAN can give a metal moments that are too large, or that the real one lacks, and can choose the wrong order."], "values": {"filled_shells": {"V 3d": {"electrons_per_atom": 4.0, "centre_eV": -2.25, "lower_mark_eV": -4.8, "upper_mark_eV": -0.7}, "Cr 3d": {"electrons_per_atom": 5.3, "centre_eV": -2.25, "lower_mark_eV": -4.7, "upper_mark_eV": -0.7}, "Ge 4s": {"electrons_per_atom": 1.2, "centre_eV": -10.36, "lower_mark_eV": -11.2, "upper_mark_eV": -7.2}, "Ge 4p": {"electrons_per_atom": 3.1, "centre_eV": -4.44, "lower_mark_eV": -6.2, "upper_mark_eV": -2.0}}, "states_at_the_fermi_level_per_eV_per_atom": 0.67, "mean_states_per_eV_per_atom_in_ranges_from_the_fermi_level": {"−1.5 to 0 eV": 0.96, "−0.3 to 0 eV": 0.64, "0 to 0.3 eV": 0.69, "0 to 1.5 eV": 1.16}, "shares_at_the_fermi_level_percent": {"Cr 3d": 83, "V 3d": 11, "Ge 4p": 3, "the rest": 3}, "states_at_the_fermi_level_per_eV_per_atom_of_its_element": {"V 3d": 0.6, "Cr 3d": 0.89, "Ge 4s": 0.008, "Ge 4p": 0.078}}, "structure": {"cell": {"a": 4.582, "c": 4.571}, "sites": [["V", "1a", 0, 0, 0], ["Cr", "1d", 0, 0, 0.5], ["Cr", "4k", 0.2522, 0.5, 0.2476], ["Ge", "2g", 0, 0.5, 0.7456]], "relaxed_in": "r²SCAN", "starting_structure": "a calculated one from the Open Quantum Materials Database"}, "ground_state": {"method": "r²SCAN", "program": "our DFT code", "energy_above_hull_meV_per_atom": 71, "magnetic_order": "ferrimagnetic"}, "notes_on_the_results": {"notes": ["Within 1.5 eV of the Fermi level the density of states, per eV and atom and averaged over about 0.1 eV, is highest (1.88) at +1.45 eV. Within 1.5 eV of the Fermi level it is lowest (0.36) at −0.65 eV."]}, "run_times": {"this_property": ["Our DFT code, r²SCAN single point with density of states (8 atoms, 8×8×8 k-mesh, 2,940-point k-mesh for the density of states, spin-polarised): 67 s on 16 vCPUs (AMD EPYC)."]}}